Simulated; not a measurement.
{"formula": "FeB", "space_group": "Pnma", "property": "the elastic constants, and the bulk, shear and Young's moduli", "method": {"name": "small strains, starting from the crystal as relaxed in BLYP", "program": "our DFT code", "run_in": "BLYP", "as_run": ["Our DFT code strained the relaxed crystal, in BLYP."], "in_general": "The cell is strained slightly along each independent direction, its atoms are relaxed, and the elastic constants are read from the stresses, in the ground state's own method and magnetic order. The moduli are Hill's means for a dense polycrystal at 0 K. They say how a perfect crystal gives at first, and nothing of when it yields or breaks. Our DFT code, VASP or ABINIT gives the forces and stresses, and our own scripts fit the constants to them. Outside our DFT code they also relax the atoms, and they correct VASP's stress for its cutoff."}, "notes": ["Our DFT code strained the relaxed crystal, in BLYP."], "structure": {"cell": {"a": 5.543, "b": 2.959, "c": 4.027}, "sites": [["Fe", "4c", 0.1779, 0.25, 0.1175], ["B", "4c", 0.0334, 0.25, 0.615]], "relaxed_in": "BLYP", "starting_structure": "a measured one from the Crystallography Open Database"}, "values": {"bulk_modulus_in_GPa": 252, "shear_modulus_in_GPa": 121, "Young's_modulus_in_GPa": 313}, "notes_on_the_results": {"notes": ["Elastic constants in GPa (atoms relaxed under strains of about 2%, x along a and y in the plane of a and b): C₁₁ = 339, C₁₂ = 196, C₁₃ = 171, C₂₂ = 411, C₂₃ = 182, C₃₃ = 432, C₄₄ = 178, C₅₅ = 92.8, C₆₆ = 145.", "A polycrystal, by Hill's mean: bulk modulus 252 GPa, shear modulus 121 GPa, Young's modulus 313 GPa, Poisson's ratio 0.29."]}, "run_times": {"this_calculation": ["Our DFT code, BLYP relaxation in a fixed cell for the elastic constants, 7 runs (8 atoms, 4,692 k-points, spin-polarised): from 72 s (3 steps) to 4.8 min (4 steps) on 16 vCPUs, summing to 16 min."]}}